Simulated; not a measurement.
{"formula": "Ni3Si2", "space_group": "Fdd2", "property": "optical response and colour of a metal", "method": {"name": "r²SCAN", "program": "dft", "known_error": "In our tests on 21 metals, its reflectance near 633 nm missed the measured one by 4 percentage points in the median, but by 19 to 28 in copper, TiN and AuAl₂, and in an earlier test by 38 in VN."}, "notes": ["The spectrum is that of independent particles, without local fields or spin–orbit coupling. The free electrons' damping isn't calculated, but taken as 0.1 eV. The transitions between bands are smeared by 0.1 eV, and their lifetimes, which would smooth peaks and dips, are left out.", "A reflectance is a flat surface's at normal incidence, and the colour is that of its mirror reflection in daylight. They and ε are means over polarisations. The film is free-standing and has that mean ε, and the sunlight is AM1.5G. The sphere is far smaller than the wavelength, and a value for a range is a mean over photon energy.", "The lowest plasmon is taken as the first energy at which ε₁ rises through zero with an ε₂ under 2, or under 5 if that zero is sharp. The strongest peak of energy loss can lie far higher. Over 8 eV ε₁ often grazes zero, so the plasmon can be many eV wide, and another zero could have counted. Its energy hasn't been tested against measurement."], "values": {"unscreened_plasma_energy_of_free_electrons_eV": 3.25, "least_unscreened_plasma_energy_over_polarisations_eV": 2.74, "polarisation_of_plasmon_and_onset": "along b", "lowest_plasmon_eV": 20.93, "interband_onset_eV": null, "reflectance_percent": {"450 nm": 49, "550 nm": 50, "633 nm": 55, "650 nm": 55}, "permittivity_at_633_nm": {"ε1": 0.11, "ε2": 21}, "interband_ε2": {"0.5 eV": 35, "0.75 eV": 47, "1 eV": 40, "1.25 eV": 31, "1.5 eV": 30, "2 eV": 21, "3 eV": 12, "5 eV": 10}, "colour_CIELAB": {"L*": 77, "a*": 2, "b*": 2, "C*": 3}, "sunlight_absorbed_by_an_opaque_piece_percent": 44, "daylight_through_a_10_nm_film_percent": 24, "width_of_hyperbolic_range_eV": 0.0, "absorption_of_a_small_sphere_in_water_um2_per_um3": {"400 to 700 nm": 15, "700 to 1350 nm": 4.4}, "mean_interband_ε2_from_800_to_2500_nm": 37}, "structure": {"cell": {"a": 8.294, "b": 11.571, "c": 4.47}, "sites": [["Ni", "8a", 0, 0, 0], ["Ni", "16b", 0.0509, 0.1048, 0.4933], ["Si", "16b", 0.0328, 0.199, 0.9566]], "relaxed_in": "r²SCAN", "starting_structure": "a calculated one from the Alexandria database"}, "ground_state": {"method": "r²SCAN", "program": "dft", "energy_above_hull_meV_per_atom": 80, "magnetic_order": "none"}, "notes_on_the_results": {"notes": ["The free electrons' plasma energy is 3.25 eV (2.7 along a, 3.8 along b and 3.2 along c). The plasmon is given for light polarised along b, where the crystal conducts best. That polarisation's ε₁ first rises through zero at 0.60 eV, but with an ε₂ of 45 that is too damped to count as a plasmon. The lowest zero that is sharp, or has little loss, is the plasmon at 20.93 eV.", "Up to 8 eV, the mean ε₂ of the transitions between bands has local peaks of 47 at 0.8 eV and 13 at 5.7 eV. For light polarised along b, the ε₂ of the transitions between bands is already over 1 at 0.3 eV, the lowest energy that is looked at, so no onset is given. A clear window, in which it stays under 1 just above the plasmon, is looked for only where the plasmon lies under 5 eV.", "At 633 nm, by axis, ε is 0.59 + 25i along a, −0.49 + 20i along b and 0.22 + 18i along c. Depending on the polarisation, it reflects 57% along a, 54% along b and 52% along c, a contrast of 5 points.", "The absorption of a small sphere of it in water has no strong, clear peak between 0.5 and 5 eV, but rises to 32 μm² per μm³ by 5 eV. The sphere's plasmon needs ε₁ near −3.5 and a small ε₂.", "From 2.07 eV to 3.46 eV, ε₁ is negative for one polarisation and positive for another, and that is the widest of several such stretches. But to count as hyperbolic it has to be larger in size than ε₂ in both, and no such range is 0.05 eV wide. Within that stretch it comes nearest at 2.96 eV, where ε is −0.86 + 13i along a, −2.5 + 15i along b and 2.4 + 11i along c.", "The remaining notes are on the crystal's structure and ground state.", "Another structure of this formula, one from the Materials Project in space group Cmcm, lies 76 meV per atom below the crystal."]}, "run_times": {"this_property": ["r²SCAN single point with independent-particle optics (10 atoms, 648 k-points, 130 bands, k·p interpolation between the k-points): 2.9 min on 4 vCPUs (AMD EPYC)."]}}